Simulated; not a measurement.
{"formula": "PbSn3Te4", "space_group": "Pm-3m", "property": "refractive index and optical absorption", "method": {"name": "r²SCAN+rVV10 by independent particles, moved to HSE06's gap, without excitons, local fields, phonons or spin–orbit coupling", "program": "dft"}, "notes": ["The remaining notes are on the crystal's structure and ground state.", "Without spin–orbit coupling, the gap in r²SCAN+rVV10 of a compound of Pb, Bi or Po can be far wider than the real one, as it is in PbTe and Bi₂Te₃."], "caution": "Some of these results are doubtful; see the notes after them.", "values": {"refractive_index_at_589_nm": null, "onset_of_direct_absorption_at_1_per_μm_eV": null}, "structure": {"cell": {"a": 6.375}, "sites": [["Pb", "1a", 0, 0, 0], ["Sn", "3c", 0, 0.5, 0.5], ["Te", "1b", 0.5, 0.5, 0.5], ["Te", "3d", 0.5, 0, 0]], "relaxed_in": "r²SCAN+rVV10", "starting_structure": "an ordered model of a disordered alloy, made by putting other elements into a structure from the Materials Project or the Crystallography Open Database and relaxing it with the learned potential PET-OMat"}, "ground_state": {"method": "r²SCAN+rVV10", "program": "dft", "energy_above_hull_meV_per_atom": 5, "magnetic_order": "none"}, "notes_on_the_results": {"notes": ["The unshifted direct gap is under 0.15 eV. The dipoles grow as one over that gap, and a shift doesn't shrink them, so the absorption near the edge can be far too high. So none of the figures in these notes is given as a value.", "Optical spectrum by independent particles, in the DFT code with r²SCAN+rVV10, without excitons, local fields, phonons or spin–orbit coupling. Every transition is moved up by 0.13 eV, which makes the least direct gap 0.21 eV, as in HSE06. That is also its band gap.", "The transition across r²SCAN+rVV10's least direct gap, at R, is allowed: its Kane energy 2|p|²/m is 1.28 eV, as a mean over polarisations. Both ends of the gap are degenerate there, and the Kane energy is for one state at one end, summed over those at the other. If their numbers differ, that one state is at the end with fewer.", "Averaged over polarisations, absorption reaches 1 per μm (10⁴ cm⁻¹) at 0.43 eV, which is 0.22 eV above the band gap of 0.21 eV, and 10 per μm at 0.92 eV. At 589 nm (2.10 eV) it is 134 per μm.", "Up to 7 eV, the mean ε₂ has a peak of 73 at 1.9 eV.", "With the ions held, the mean permittivity is 40.78 in the static limit, for a long-wave index of 6.39. At 589 nm the refractive index is 4.55. That photon's energy lies above the direct gap, so the index there is the real part of a complex one, and can change fast with the wavelength. The index doesn't rise from 656 nm to 486, where it is 7.18 and 3.24, so it has no Abbe number.", "Sunlight (AM1.5G) offers 69.0 mA/cm² above the band gap of 0.21 eV, of which a film 500 nm thick on a mirror, with no reflection at its front, absorbs 67.3. With only the radiative loss of a perfect absorber with that gap, the film's efficiency would be 1.8%.", "The shift exceeds the gap that it corrects, so the strength of the absorption near the edge is uncertain. With Pb, spin–orbit coupling could lower the edge by as much as 1.2 eV."], "on_the_method": {"known_error": "Our tests don't cover a spectrum that fails its checks."}}, "run_times": {"this_property": ["HSE06 single point with band energies, 4 runs (8 atoms, 54 k-points): from 14 s (bands at 1 k-point) to 25 s (bands at 2 k-points) on 16 vCPUs (AMD EPYC), summing to 72 s.", "r²SCAN+rVV10 single point with independent-particle optics, 2 runs (8 atoms, 128 k-points): 10 s (1 k-point for the optics, 12 empty bands) and 1.9 min (46 empty bands) on 4 vCPUs (AMD EPYC).", "Together these used 28 vCPU-minutes."]}}